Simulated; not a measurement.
{"material": "amorphous SiO₂/largely crystalline HfO₂ with an oxide layer of 75% Cs and 25% Mg", "family": "dipole layers between amorphous silica and largely crystalline hafnia", "design": {"dopant": "Cs", "codopant": "Mg", "share": 25}, "added_cations_1e14_per_cm2": {"Cs": 5.44, "Mg": 1.81}, "method": "Learned potentials made this structure. NEP89 quenched the two films, and PET-MAD relaxed them, and then, with every mass set to 25 u, melted the middle of the stack at 5000 K, held it at 3200 K for 4.5 ps, cooled it to 1400 K in 9 ps and then to 100 K, and relaxed it. r²SCAN at 500 eV (PAW, Γ point, dipole correction) then relaxed it for up to 12 steps, towards 0.12 eV/Å. Atoms tagged 0 stayed where the potentials put them, and those tagged 2 moved as one body. The undoped stacks' and crystalline oxides' values were calculated beforehand in the DFT code, with the same PAW files. A threshold shift is the vacuum step of a blank, which is the same stack with a layer of HfO₂, less this stack's.", "check_against_measurements": "This method missed its check: for six elements, differences between mean shifts were 0.32 V off, where 0.25 was allowed and predicting no change gives 0.44. That supports a large change's direction, and not its size. The other quantities are unchecked. No measured shift was compared for Cs.", "limits": "There is no silicon channel, gate metal or fixed charge, and the layer was put at the interface by hand. The potentials have no explicit long-range electrostatics. PET-MAD's energies favour large dipoles more than r²SCAN's do, so it probably exaggerates differences between layers. The slab's free faces can set its gap. The melt's height is fixed by an assumed volume for each oxide, which the added thickness mostly repeats.", "note": "This is one small glass. Its step scatters from glass to glass by 0.6 to 1.2 V, depending on the layer, so only the mean of many is a prediction. A state's shares are as the DFT code divides it among the atoms, and another division would give other shares.", "zero_of_the_shifts": "The blank only adds HfO₂ to HfO₂, which should shift nothing, yet its vacuum step lies 0.26 ± 0.05 V from that of the stack with no layer, for an unknown cause. So the zero of these shifts is unsure by about that much, and those from the blank were mostly more negative than the measured ones.", "threshold_shift_of_all_cells_V": {"mean": -1.752, "standard_error": 0.116, "cells": 122, "mean_from_the_stack_with_no_layer": -1.481}, "r2SCAN": {"vacuum_step_hafnia_less_silica_eV": -2.587, "slab_gap_eV": 2.866, "highest_filled_state_shares": {"Si": 0.04, "O": 0.96, "Hf": 0.0, "Cs": 0.0, "Mg": 0.0}, "lowest_empty_state_shares": {"Si": 0.0, "O": 0.4, "Hf": 0.6, "Cs": 0.0, "Mg": 0.0}, "threshold_shift_V": 0.982, "largest_force_left_eV_per_angstrom": 0.066, "dopants": {"Cs": {"effective_coordination_number": 6.08, "oxygen_bond_angstrom": 3.116, "share_of_its_oxygens_on_Si": 0.56, "share_of_its_oxygens_on_Hf": 0.44}, "Mg": {"effective_coordination_number": 3.59, "oxygen_bond_angstrom": 1.974, "share_of_its_oxygens_on_Si": 0.33, "share_of_its_oxygens_on_Hf": 0.67}}, "Si_O_Si_bridges": 47, "oxygens_on_one_Si": 3, "O_O_bonds": 0}, "structure_from_the_learned_potentials": {"cell_angstrom": [10.5, 10.5, 30.0], "elements": "Si Si O O Si O O Si O Si Si Si O O O O Si Si O O O O Si O O O O O Si O Si O O O O O Si O Si O Si O O O O O O O O O Si O Si Si Si Si O Si O O O O O Si Si O O O O O O Si O Hf O Hf O O O O O O O O O Hf O Hf Hf O O O O O O Hf Hf O Hf Hf O O O O O O Hf Hf O Hf Hf Hf O O Hf O Hf O O Hf O Hf O O Hf Hf O Hf O O O O O O Hf O O O O Hf O Hf O O Cs O Cs Cs O O O Mg Cs Mg O Cs Cs", "tags": "0110000100011010001011010101101001010110101110000001011100011110110101012221211111212112122112121111211222211121222122222222121122211122112211111111111111111", "positions_angstrom": [[4.136, 7.156, 6.368], [8.228, 9.583, 12.293], [7.369, 2.686, 11.183], [8.192, 3.64, 8.686], [0.783, 10.255, 6.02], [3.46, 0.611, 9.052], [5.888, 6.121, 8.586], [4.6, 6.176, 11.664], [10.328, 5.417, 7.965], [1.398, 2.364, 6.513], [1.23, 7.497, 5.939], [4.39, 0.199, 12.718], [9.739, 9.298, 11.829], [1.045, 3.868, 6.089], [5.033, 4.684, 11.092], [9.166, 0.664, 8.885], [3.33, 0.616, 7.444], [4.938, 7.411, 8.983], [3.195, 6.172, 12.448], [4.761, 0.127, 6.905], [6.631, 2.319, 13.94], [9.484, 6.847, 12.219], [5.347, 4.935, 7.564], [4.016, 0.709, 14.162], [4.253, 4.158, 8.474], [7.072, 8.985, 11.267], [7.31, 9.97, 7.121], [0.703, 6.07, 10.081], [10.293, 7.86, 11.201], [4.71, 5.647, 6.249], [8.493, 3.445, 10.282], [0.608, 2.029, 7.894], [0.932, 1.259, 5.384], [1.168, 0.894, 10.18], [3.703, 7.352, 7.927], [2.809, 5.306, 10.207], [5.804, 9.42, 7.189], [3.11, 0.347, 11.71], [9.74, 5.225, 12.333], [8.168, 1.87, 6.739], [10.47, 1.532, 9.301], [9.794, 10.191, 6.616], [5.598, 0.975, 11.95], [7.469, 8.76, 13.57], [3.205, 2.716, 10.519], [0.265, 6.257, 5.496], [1.03, 7.616, 7.568], [5.348, 8.243, 6.121], [2.071, 10.156, 7.038], [5.714, 8.797, 8.693], [7.937, 3.423, 7.113], [9.911, 2.631, 10.33], [8.584, 0.428, 7.363], [2.765, 1.155, 10.37], [3.857, 4.133, 10.055], [1.838, 6.076, 11.342], [6.418, 3.913, 6.936], [10.377, 4.962, 6.402], [2.784, 7.264, 5.511], [4.538, 7.347, 10.517], [1.376, 7.706, 11.623], [8.825, 4.806, 11.031], [9.374, 4.472, 13.673], [0.256, 6.779, 8.733], [6.217, 8.353, 12.53], [4.834, 9.122, 12.834], [2.973, 2.084, 6.815], [9.88, 7.942, 9.573], [0.846, 8.879, 5.169], [0.894, 5.023, 12.231], [8.918, 4.305, 6.158], [6.926, 1.76, 12.465], [3.601, 0.434, 24.767], [10.22, 7.431, 23.304], [6.087, 2.182, 23.004], [9.0, 5.793, 20.706], [6.084, 5.681, 23.011], [4.417, 9.402, 18.835], [6.972, 1.93, 19.708], [7.717, 4.274, 20.265], [4.658, 5.306, 19.016], [4.231, 6.052, 16.024], [0.835, 9.18, 23.011], [10.419, 5.66, 19.22], [0.833, 5.682, 23.017], [0.774, 7.664, 19.116], [2.118, 3.938, 17.823], [2.308, 2.182, 24.396], [5.69, 0.465, 18.804], [8.849, 3.93, 24.772], [8.81, 2.187, 22.808], [5.856, 6.767, 12.554], [1.722, 1.851, 19.951], [3.563, 2.189, 22.812], [9.645, 0.49, 21.014], [10.22, 3.932, 23.301], [3.465, 2.298, 20.742], [1.196, 7.633, 17.344], [0.882, 3.819, 19.377], [8.711, 2.327, 20.65], [6.085, 9.181, 23.008], [9.797, 9.189, 18.991], [9.876, 2.344, 18.999], [3.561, 9.18, 22.815], [3.598, 3.931, 24.77], [8.807, 5.68, 22.815], [2.306, 5.68, 24.4], [3.579, 9.02, 20.549], [4.877, 3.854, 21.167], [8.569, 9.016, 20.597], [2.306, 9.18, 24.399], [0.501, 0.42, 19.102], [8.849, 0.434, 24.762], [8.848, 7.431, 24.774], [7.556, 9.18, 24.396], [2.357, 4.19, 20.682], [10.224, 0.432, 23.295], [6.408, 3.93, 24.821], [3.558, 5.68, 22.814], [7.557, 2.182, 24.392], [3.598, 7.43, 24.769], [4.973, 0.432, 23.297], [6.41, 0.433, 24.822], [1.158, 3.93, 24.828], [3.723, 5.737, 20.701], [7.555, 5.68, 24.399], [1.267, 0.772, 17.374], [4.144, 4.551, 17.088], [1.16, 0.432, 24.822], [1.158, 7.433, 24.831], [6.407, 7.432, 24.824], [4.429, 2.266, 18.95], [7.099, 9.829, 19.655], [4.408, 0.454, 21.066], [4.97, 3.931, 23.296], [8.81, 9.178, 22.813], [5.947, 0.669, 16.914], [4.77, 7.446, 21.212], [0.836, 2.183, 23.008], [4.97, 7.429, 23.298], [2.502, 7.14, 20.065], [6.048, 3.737, 19.315], [10.113, 7.497, 21.202], [10.067, 3.863, 21.184], [3.261, 8.952, 15.953], [7.778, 7.196, 20.142], [1.287, 5.828, 15.098], [6.558, 7.586, 17.494], [3.881, 2.881, 16.034], [6.16, 4.023, 17.393], [1.728, 9.532, 19.906], [5.235, 1.69, 15.29], [8.674, 1.925, 16.115], [2.662, 2.073, 17.271], [8.182, 0.673, 12.599], [0.744, 2.015, 13.08], [6.857, 5.119, 14.583]]}, "structure_after_r2SCAN": {"cell_angstrom": [10.5, 10.5, 30.0], "elements": "Si Si O O Si O O Si O Si Si Si O O O O Si Si O O O O Si O O O O O Si O Si O O O O O Si O Si O Si O O O O O O O O O Si O Si Si Si Si O Si O O O O O Si Si O O O O O O Si O Hf O Hf O O O O O O O O O Hf O Hf Hf O O O O O O Hf Hf O Hf Hf O O O O O O Hf Hf O Hf Hf Hf O O Hf O Hf O O Hf O Hf O O Hf Hf O Hf O O O O O O Hf O O O O Hf O Hf O O Cs O Cs Cs O O O Mg Cs Mg O Cs Cs", "tags": "0110000100011010001011010101101001010110101110000001011100011110110101012221211111212112122112121111211222211121222122222222121122211122112211111111111111111", "positions_angstrom": [[4.136, 7.156, 6.368], [8.168, 9.686, 12.331], [7.412, 2.74, 11.109], [8.192, 3.64, 8.686], [0.783, 10.255, 6.02], [3.46, 0.611, 9.052], [5.888, 6.121, 8.586], [4.595, 6.229, 11.672], [10.328, 5.417, 7.965], [1.398, 2.364, 6.513], [1.23, 7.497, 5.939], [4.416, 0.401, 12.724], [9.659, 9.33, 11.854], [1.045, 3.868, 6.089], [5.048, 4.724, 11.13], [9.166, 0.664, 8.885], [3.33, 0.616, 7.444], [4.938, 7.411, 8.983], [3.184, 6.262, 12.443], [4.761, 0.127, 6.905], [6.65, 2.656, 13.815], [9.493, 6.854, 12.273], [5.347, 4.935, 7.564], [4.03, 1.113, 14.088], [4.253, 4.158, 8.474], [6.981, 9.116, 11.329], [7.31, 9.97, 7.121], [0.784, 6.063, 10.034], [10.235, 7.906, 11.234], [4.71, 5.647, 6.249], [8.558, 3.486, 10.252], [0.608, 2.029, 7.894], [0.932, 1.259, 5.384], [1.172, 0.892, 10.187], [3.703, 7.352, 7.927], [2.877, 5.361, 10.225], [5.804, 9.42, 7.189], [3.142, 0.395, 11.705], [9.788, 5.225, 12.316], [8.168, 1.87, 6.739], [10.477, 1.529, 9.3], [9.794, 10.191, 6.616], [5.621, 1.121, 11.922], [7.446, 8.838, 13.62], [3.203, 2.748, 10.52], [0.265, 6.257, 5.496], [1.03, 7.616, 7.568], [5.348, 8.243, 6.121], [2.071, 10.156, 7.038], [5.714, 8.797, 8.693], [7.937, 3.423, 7.113], [9.96, 2.663, 10.313], [8.584, 0.428, 7.363], [2.763, 1.179, 10.356], [3.887, 4.158, 10.064], [1.857, 6.132, 11.316], [6.418, 3.913, 6.936], [10.377, 4.962, 6.402], [2.784, 7.264, 5.511], [4.552, 7.392, 10.522], [1.326, 7.747, 11.622], [8.893, 4.852, 10.997], [9.44, 4.437, 13.643], [0.256, 6.779, 8.733], [6.15, 8.48, 12.602], [4.836, 9.33, 13.0], [2.973, 2.084, 6.815], [9.854, 7.903, 9.606], [0.846, 8.879, 5.169], [0.937, 5.079, 12.223], [8.918, 4.305, 6.158], [6.945, 1.92, 12.427], [3.606, 1.317, 24.604], [10.226, 8.314, 23.14], [6.092, 3.065, 22.84], [9.026, 6.654, 20.538], [6.09, 6.564, 22.847], [4.446, 10.259, 18.714], [6.981, 2.795, 19.592], [7.759, 5.15, 20.052], [4.635, 6.121, 18.807], [4.265, 6.769, 15.782], [0.841, 10.063, 22.848], [10.456, 6.517, 19.073], [0.838, 6.565, 22.853], [0.786, 8.519, 18.956], [2.153, 4.739, 17.655], [2.313, 3.065, 24.232], [5.724, 1.308, 18.676], [8.854, 4.813, 24.609], [8.815, 3.07, 22.644], [5.792, 6.896, 12.599], [1.76, 2.714, 19.772], [3.568, 3.072, 22.648], [9.681, 1.367, 20.87], [10.226, 4.815, 23.137], [3.488, 3.178, 20.579], [1.108, 8.425, 17.167], [0.913, 4.676, 19.195], [8.739, 3.2, 20.475], [6.091, 10.064, 22.845], [9.816, 10.059, 18.826], [9.903, 3.206, 18.835], [3.566, 10.063, 22.651], [3.604, 4.814, 24.606], [8.812, 6.564, 22.652], [2.312, 6.563, 24.237], [3.586, 9.886, 20.402], [4.904, 4.735, 21.004], [8.608, 9.884, 20.438], [2.312, 10.063, 24.235], [0.519, 1.284, 18.941], [8.854, 1.317, 24.599], [8.853, 8.314, 24.61], [7.561, 10.063, 24.233], [2.382, 5.063, 20.504], [10.229, 1.315, 23.132], [6.413, 4.813, 24.658], [3.563, 6.564, 22.65], [7.563, 3.065, 24.229], [3.603, 8.314, 24.605], [4.979, 1.315, 23.134], [6.416, 1.316, 24.658], [1.163, 4.813, 24.664], [3.755, 6.609, 20.504], [7.561, 6.563, 24.235], [1.281, 1.588, 17.214], [4.18, 5.293, 16.866], [1.166, 1.316, 24.658], [1.163, 8.316, 24.668], [6.413, 8.315, 24.661], [4.443, 3.096, 18.788], [7.139, 10.705, 19.534], [4.426, 1.328, 20.93], [4.975, 4.814, 23.133], [8.815, 10.061, 22.65], [5.994, 1.388, 16.796], [4.784, 8.311, 21.055], [0.841, 3.066, 22.845], [4.976, 8.312, 23.134], [2.542, 8.011, 19.863], [6.071, 4.591, 19.151], [10.142, 8.365, 21.043], [10.089, 4.733, 21.026], [3.336, 9.573, 15.973], [7.827, 8.067, 19.957], [1.269, 6.663, 14.802], [6.674, 8.447, 17.236], [3.928, 3.563, 15.867], [6.187, 4.82, 17.243], [1.748, 10.394, 19.74], [5.21, 2.262, 15.13], [8.797, 2.295, 15.778], [2.717, 2.852, 17.184], [8.135, 0.77, 12.673], [1.204, 2.333, 13.235], [7.169, 5.582, 14.615]]}, "run_times": ["melt and quench of 2 cells with the learned potential PET-MAD, 64 runs (157 atoms): 2,923 to 5,324 s each on 4 vCPUs (AMD EPYC, Intel Xeon).", "r²SCAN relaxation, 126 runs (157 atoms): 111 to 1,093 s each on 16 vCPUs (AMD EPYC, Intel Xeon).", "HSE06 single point, 4 runs (157 atoms): 379 to 848 s each on 16 vCPUs (AMD EPYC, Intel Xeon)."]}